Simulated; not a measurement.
{"formula": "Ni3Cr2Sb(PO4)6", "space_group": "R3", "property": "Bader charges", "method": {"name": "r²SCAN+U (U = 2.4 eV on Ni and 1 eV on Cr), with Bader's analysis of the density", "program": "our DFT code", "known_error": "In our tests on over 100 crystals, our DFT code's and VASP's mean charges of an element differed by 0.01 e in the median, and by about 0.3 e at most, in perchlorates, where our DFT code's match a calculation with all the electrons."}, "notes": ["Sites are numbered by element in the order of the structure's list, and are given only where an element's atoms differ by 0.05 e or more.", "A Bader charge is not an oxidation state: in a salt it's usually smaller, and in an alloy it also counts how the atoms share the space.", "Our own script averages the atoms' charges, and gives any maximum of the density on a bond between two like atoms of a non-metal or metalloid to those atoms.", "Electrons between the atoms, as in an electride, count as an atom's unless the density has a maximum there.", "The values leave out spin–orbit coupling.", "The remaining notes are on the crystal's structure and ground state.", "r²SCAN+U can choose the wrong magnetic order, or give one to a crystal that really has none."], "caution": "The crystal's structure or ground state is in some doubt; see the notes after the results.", "structure": {"cell": {"a": 8.558, "c": 20.01}, "sites": [["Ni", "3a", 0, 0, 0], ["Ni", "3a", 0, 0, 0.2135], ["Ni", "3a", 0, 0, 0.498], ["Cr", "3a", 0, 0, 0.3566], ["Cr", "3a", 0, 0, 0.8607], ["Sb", "3a", 0, 0, 0.7116], ["P", "9b", 0.0061, 0.7074, 0.1055], ["P", "9b", 0.034, 0.3643, 0.2704], ["O", "9b", 0.0135, 0.2067, 0.6688], ["O", "9b", 0.0088, 0.8366, 0.7824], ["O", "9b", 0.006, 0.1765, 0.2874], ["O", "9b", 0.0042, 0.7966, 0.1688], ["O", "9b", 0.1313, 0.6715, 0.7086], ["O", "9b", 0.1447, 0.4572, 0.2108], ["O", "9b", 0.1617, 0.6664, 0.0937], ["O", "9b", 0.1676, 0.4879, 0.5937]], "relaxed_in": "r²SCAN+U (U = 2.4 eV on Ni and 1 eV on Cr)", "starting_structure": "a calculated one from the Materials Project"}, "values": {"mean_charges_e": {"Ni": 1.5, "Cr": 2.0, "Sb": 3.22, "P": 3.89, "O": -1.46}, "charges_of_unlike_sites_e": {"O1": -1.46, "O2": -1.43, "O3": -1.47, "O4": -1.49, "O5": -1.46, "O6": -1.49, "O7": -1.44, "O8": -1.44}, "mean_basin_volumes_Å3": {"Ni": 8.4, "Cr": 8.8, "Sb": 8.8, "P": 2.9, "O": 14.6}}, "ground_state": {"method": "r²SCAN+U", "program": "our DFT code", "energy_above_hull_meV_per_atom": 120, "magnetic_order": "ferromagnetic", "kind_of_order_is_decided_in_this_method": false}, "notes_on_the_results": {"notes": ["The remaining notes are on the crystal's structure and ground state.", "The magnetic order is undecided, since the lowest states are too close to rank with confidence.", "The ground state's Fermi level lies about 0.1 eV below a gap of about 1.9 eV, with 1 hole between them for every 36 atoms. A functional without exact exchange, or a high symmetry, can spread out a carrier that the real crystal traps.", "The crystal comes out as a metal with its U, which suits insulators: a U favours moments, and an order of charges or orbitals that would open a gap can be missed."]}, "run_times": {"this_property": ["Our DFT code, r²SCAN+U single point with Bader charges (36 atoms, 6×6×6 k-mesh, spin-polarised): 2.5 min on 16 vCPUs (AMD EPYC)."]}}